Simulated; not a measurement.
{"formula": "Mg3Te2Se", "space_group": "Cc", "property": "point defect", "of": {"defect": "Te on Se's site"}, "method": {"name": "HSE06 supercell at one k-point, with the atoms held where r²SCAN+rVV10 left them after a search in PBEsol, and corrected for its size", "program": "VASP 6.6.1, with our DFT code for the band gap and the permittivities, and pydefect 0.10.1 for the correction", "known_error": "This sort of defect wasn't checked systematically, but donors' levels deeper than 0.1 eV were 0.3 eV from measured ones on average, and anion vacancies' 0.5 eV; it binds localised holes less deeply than our study in r²SCAN, by up to 2 eV in the widest gaps."}, "notes": ["Charges from +2 to −2 were calculated, in a supercell of 48 atoms whose images lie 11.7 Å apart. There, at one mean-value k-point, away from Γ, VASP relaxed 16 defect structures with PBEsol, and then, with r²SCAN+rVV10, the best at each charge that the defect held. A relaxation stops, often at its first step in the second functional, once it is predicted to gain under 4 meV more in the first or 8 meV in the second, and that gain is counted. One that runs out of steps may have up to 50 meV left. The size correction (after Kumagai and Oba) uses a static permittivity of 7.1.", "An electron that might trap itself beside it wasn't sought. Only the nearest neighbours are listed, so longer bonds may be left out.", "The remaining notes are on the crystal's structure and ground state.", "The gap in r²SCAN+rVV10 is typically 20 to 30% too narrow, by our tests.", "With spin–orbit coupling a gap in r²SCAN+rVV10 is usually too narrow, so it needn't be nearer the real one than the gap without."], "caution": "Some of these results are doubtful; see the notes after them.", "values": {"host_band_gap_eV": 3.2, "stable_charges": [0], "transition_levels": []}, "structure": {"cell": {"a": 7.672, "b": 13.301, "c": 7.658, "beta": 109.33}, "sites": [["Mg", "4a", 0, 0.0735, 0], ["Mg", "4a", 0.0055, 0.239, 0.5225], ["Mg", "4a", 0.0302, 0.416, 0.023], ["Te", "4a", 0.3851, 0.0843, 0.1393], ["Te", "4a", 0.3874, 0.254, 0.6392], ["Se", "4a", 0.3868, 0.4202, 0.1406]], "relaxed_in": "r²SCAN+rVV10", "starting_structure": "a calculated one from the Alexandria database"}, "ground_state": {"method": "r²SCAN+rVV10", "program": "our DFT code", "energy_above_hull_meV_per_atom": 18, "magnetic_order": "none"}, "notes_on_the_results": {"notes": ["VASP then ran HSE06 on two of the defect's structures and on the perfect cell, with the atoms held. Those are the states that were stable in r²SCAN or might become so, and the hybrid hasn't tested any other charge. The valence-band top is the perfect cell's highest level, moved by r²SCAN's step from its k-point to the true top, and the gap of 3.2 eV is HSE06's by our DFT code. These values leave out spin–orbit coupling, which narrows the ground state's gap by 0.19 eV.", "The defect is neutral at every Fermi level, with no level found in the gap. No positive state was found to be stable in the gap (though the crossing (+1/0) lies only 0.16 eV inside the valence band). No negative state was found to be stable in the gap.", "Counting from the valence-band top, the study from r²SCAN+rVV10's energies, in the same gap, has (+1/0) at 0.14 eV. That study's energy at a charge of +1 isn't plain r²SCAN's, whose self-interaction tends to spread a carrier. The trapped hole's energy is taken from its orbital, as calculated in the same structure without that carrier.", "At a charge of 0, it has 4 Mg at 2.76 Å, where Se had 4 Mg at 2.59 Å.", "At a charge of −2 at least one starting structure didn't settle, or rearranged the whole cell, and is left out.", "HSE06 often makes so wide a gap too narrow, by a few tenths of an eV or, in the widest, by over 2 eV, so levels may lie further from one edge or both than is given, and one just inside the true gap may be missed."]}, "run_times": {"this_property": ["Our DFT code, r²SCAN single point, 2 runs (12 atoms): 9 s (3×3×3 k-mesh) and 24 s (5×5×5 k-mesh) on 4 vCPUs (AMD EPYC).", "Our DFT code, r²SCAN single point with band energies (12 atoms, 3×3×3 k-mesh, bands at 72 k-points): 13 s on 16 vCPUs (AMD EPYC).", "Our DFT code, r²SCAN single point with band energies (12 atoms, 3×3×3 k-mesh, bands at 13 k-points): 17 s on 4 vCPUs (AMD EPYC).", "Our DFT code, HSE06 single point with band energies (12 atoms, 20 k-points, bands at 2 k-points): 1.7 min on 16 vCPUs (AMD EPYC).", "Our DFT code, r²SCAN single point with band energies (12 atoms, 4×4×4 k-mesh, bands at 4 k-points): 24 s on 4 vCPUs (AMD EPYC).", "Our DFT code, r²SCAN DFPT Γ-point phonons, permittivity and Born charges with their ground state (12 atoms, 3×3×3 k-mesh, further k-points of its own for the field's response): 80 s on 16 vCPUs (AMD EPYC).", "pydefect, finite-size charge corrections, 19 runs: 2 to 3 s each on 4 vCPUs (AMD EPYC), summing to 51 s.", "Its runs, timed or not, include those on the perfect crystal, and the semilocal search for the defect's structures."]}}